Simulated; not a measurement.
{"formula": "Ti5H6", "space_group": "Immm", "property": "Bader charges", "method": {"name": "r²SCAN, with Bader's analysis of the density", "program": "our DFT code", "known_error": "In our tests on over 100 crystals, our DFT code's and VASP's mean charges of an element differed by 0.01 e in the median, and by about 0.3 e at most, in perchlorates, where our DFT code's match a calculation with all the electrons."}, "notes": ["Sites are numbered by element in the order of the structure's list, and are given only where an element's atoms differ by 0.05 e or more.", "A Bader charge is not an oxidation state: in a salt it's usually smaller, and in an alloy it also counts how the atoms share the space.", "Our own script averages the atoms' charges, and gives any maximum of the density on a bond between two like atoms of a non-metal or metalloid to those atoms.", "Electrons between the atoms, as in an electride, count as an atom's unless the density has a maximum there."], "caution": "The crystal's structure or ground state is in some doubt; see the notes after the results.", "values": {"mean_charges_e": {"Ti": 0.99, "H": -0.82}, "charges_of_unlike_sites_e": {"Ti1": 0.93, "Ti2": 1.09, "Ti3": 0.91, "H1": -0.87, "H2": -0.8}, "mean_basin_volumes_Å3": {"Ti": 12.9, "H": 6.1}}, "structure": {"cell": {"a": 2.967, "b": 4.498, "c": 15.102}, "sites": [["Ti", "2a", 0, 0, 0], ["Ti", "4i", 0, 0, 0.1954], ["Ti", "4i", 0, 0, 0.4015], ["H", "4h", 0, 0.2497, 0.5], ["H", "8l", 0, 0.2444, 0.3017]], "relaxed_in": "r²SCAN", "starting_structure": "a calculated one from the Alexandria database"}, "ground_state": {"method": "r²SCAN", "program": "our DFT code", "energy_above_hull_meV_per_atom": 11, "magnetic_order": "ferromagnetic", "kind_of_order_is_decided_in_this_method": false}, "notes_on_the_results": {"notes": ["The remaining notes are on the crystal's structure and ground state.", "The crystal's relaxation began in space group C2/m with 11 atoms in the primitive cell, and ended within 0.03 Å of the higher symmetry of space group Immm.", "The magnetic order is undecided, since the lowest states are too close to rank with confidence. DFT often gives a metal weak moments that the real one lacks, so this one's may not be real."]}, "run_times": {"this_property": ["Our DFT code, r²SCAN single point with Bader charges (11 atoms, 972 k-points, spin-polarised): 56 s on 16 vCPUs (Intel Xeon)."]}}